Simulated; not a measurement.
{"formula": "Ge2Nb2O7", "space_group": "P2_1", "property": "relaxed structure and formation energy", "method": {"name": "r²SCAN", "program": "dft", "known_error": "On oxides and halides in our tests, it missed measured formation enthalpies by 0.07 eV per atom and volumes by 1% on average. Its competing phases and elements may have used any of our builds. Put on one zero, their energies agreed within 0.13 meV per atom in nine of ten, but about one magnetic run in fifty ended in another state."}, "notes": ["A learned potential took the relaxation's first steps, and DFT finished it. No distortion of lower symmetry was looked for, except any that an order of spins or orbitals brings, so the crystal may be unstable against one.", "The hull is built from a list of measured and predicted phases of these elements, in the same method. Most of those were relaxed by a learned potential and then loosely by DFT, which in a few left the potential's cell as it was.", "In our tests the cohesive energies of 22 transition metals missed by 0.4 eV per atom on average, and a compound carries its elements' errors in proportion.", "A label such as Ge1 counts that element's sites, in the structure's order.", "The relaxed crystal is itself among the listed phases, one from the Materials Project.", "The gap in r²SCAN is typically 20 to 30% too narrow, by our tests."], "values": {"formation_energy_eV_per_atom": -2.209, "energy_above_hull_meV_per_atom": 125, "cohesive_energy_eV_per_atom": 5.89, "band_gap_eV": 2.05, "gap_is_direct": false, "least_direct_gap_eV": 2.07, "density_g_per_cm3": 4.88, "volume_Å3_per_atom": 13.7, "magnetic_order": "none", "dimensions_of_bonding": 3, "is_polar": true, "nearest_neighbours_Å": {"Nb–O": 1.79, "Ge–O": 1.86}, "neighbours": {"Ge1": "3 O (1 at 1.94, 1 at 1.95 and 1 at 2.25 Å, the nearest two 88° apart) [GeO₃, with angles of 88, 99 and 107°]", "Ge2": "4 O (3 at 1.96 to 2.01 and 1 at 2.49 Å) [distorted GeO₃ trigonal pyramid; 1 more O at 2.85 Å]", "Ge3": "4 O (3 at 1.92 to 2.04 and 1 at 2.75 Å) [GeO₃ trigonal pyramid; 2 more O at 2.93 to 2.97 Å]", "Ge4": "3 O (1 at 1.86, 1 at 1.90 and 1 at 2.17 Å, the nearest two 91° apart) [GeO₃, with angles of 88, 91 and 106°]", "Nb1 and Nb2": "6 O at 1.81 to 2.31 Å [NbO₆ octahedron, uneven bonds, angles 72 to 104°]", "Nb3": "6 O at 1.85 to 2.20 Å [NbO₆ octahedron, uneven bonds, angles 79 to 105°]", "Nb4": "6 O (5 at 1.79 to 2.07 and 1 at 2.56 Å) [NbO₆ octahedron, uneven bonds, angles 67 to 107°]", "O1, O9 and O11": "2 Nb (1 at 1.79 to 1.81 and 1 at 2.07 to 2.31 Å) (164 to 178° apart)", "O2": "2 Nb at 1.86 and 2.07 Å (157° apart)", "O3 and O14": "2 Ge (1 at 1.92 to 1.96 and 1 at 2.49 to 2.75 Å) and 2 Nb at 2.01 to 2.20 Å", "O4": "2 Ge at 1.95 and 2.25 Å and 1 Nb at 2.00 Å", "O5": "2 Ge at 1.94 and 2.17 Å and 1 Nb at 1.97 Å", "O6": "2 Nb at 1.94 and 2.26 Å and 1 Ge at 2.01 Å", "O7 and O8": "2 Nb at 1.99 to 2.09 Å and 1 Ge at 2.00 to 2.04 Å", "O10 and O13": "1 Nb at 1.85 Å and 1 Ge at 1.86 to 1.90 Å (Nb–O–Ge 123 to 147°)", "O12": "2 Nb at 1.88 and 2.56 Å and 1 Ge at 1.97 Å"}, "shortest_distances_of_other_pairs_Å": {"Ge–Nb": 2.92, "Ge–Ge": 3.41, "Nb–Nb": 3.84}, "lowest_mixture_of_other_formulas": [{"formula": "Nb2O5", "space_group": "C2/c", "share_of_atoms": 0.636, "formation_energy_eV_per_atom": -2.889, "structure_is_from": "the Materials Project"}, {"formula": "GeO2", "space_group": "P4_2/mnm", "share_of_atoms": 0.273, "formation_energy_eV_per_atom": -1.818, "structure_is_from": "the Materials Project"}, {"formula": "Ge", "share_of_atoms": 0.091}], "energy_above_that_mixture_meV_per_atom": 125}, "structure": {"cell": {"a": 7.908, "b": 5.698, "c": 13.452, "beta": 95.82}, "sites": [["Ge", "2a", 0.0774, 0, 0.0715], ["Ge", "2a", 0.1923, 0.6102, 0.3586], ["Ge", "2a", 0.3247, 0.1286, 0.5958], ["Ge", "2a", 0.3538, 0.5101, 0.9293], ["Nb", "2a", 0.0302, 0.5525, 0.6111], ["Nb", "2a", 0.088, 0.0291, 0.8146], ["Nb", "2a", 0.4249, 0.5402, 0.1739], ["Nb", "2a", 0.4659, 0.0509, 0.3753], ["O", "2a", 0.0007, 0.2704, 0.487], ["O", "2a", 0.0365, 0.7366, 0.7253], ["O", "2a", 0.0373, 0.2161, 0.6887], ["O", "2a", 0.0429, 0.8585, 0.9389], ["O", "2a", 0.117, 0.3212, 0.8929], ["O", "2a", 0.1957, 0.5865, 0.21], ["O", "2a", 0.2236, 0.9557, 0.3818], ["O", "2a", 0.276, 0.4787, 0.6078], ["O", "2a", 0.3141, 0.9937, 0.8087], ["O", "2a", 0.3675, 0.3721, 0.0581], ["O", "2a", 0.4493, 0.2485, 0.2711], ["O", "2a", 0.4638, 0.2357, 0.4909], ["O", "2a", 0.4762, 0.8125, 0.1086], ["O", "2a", 0.4804, 0.725, 0.3167]], "relaxed_in": "r²SCAN", "before_relaxation": {"source": "a calculated one from the Alexandria database", "space_group": "P2_1", "cell": {"a": 8.008, "b": 5.789, "c": 13.689, "beta": 95.75}, "sites": [["Ge", "2a", 0.0761, 0, 0.07], ["Ge", "2a", 0.1918, 0.605, 0.3598], ["Ge", "2a", 0.3216, 0.1259, 0.596], ["Ge", "2a", 0.3588, 0.5044, 0.9321], ["Nb", "2a", 0.0295, 0.5495, 0.6116], ["Nb", "2a", 0.0883, 0.0278, 0.8145], ["Nb", "2a", 0.4237, 0.5356, 0.1753], ["Nb", "2a", 0.4658, 0.0458, 0.3758], ["O", "2a", 0.0018, 0.2667, 0.4867], ["O", "2a", 0.0353, 0.7345, 0.7245], ["O", "2a", 0.0397, 0.2121, 0.6886], ["O", "2a", 0.0447, 0.851, 0.9379], ["O", "2a", 0.1177, 0.3158, 0.8932], ["O", "2a", 0.1944, 0.5824, 0.2091], ["O", "2a", 0.2227, 0.9509, 0.3831], ["O", "2a", 0.2764, 0.4785, 0.6078], ["O", "2a", 0.315, 0.9867, 0.8086], ["O", "2a", 0.3721, 0.3608, 0.0603], ["O", "2a", 0.4476, 0.2447, 0.2721], ["O", "2a", 0.462, 0.2326, 0.49], ["O", "2a", 0.4715, 0.8074, 0.1081], ["O", "2a", 0.4794, 0.7192, 0.3177]]}}, "notes_on_the_results": {"notes": ["Through its 3 to 4 O, each Ge shares a face with 0 to 1 Nb, edges with 0 to 4 Nb, and corners with 1 to 3 Ge (Ge–O–Ge 112 to 125°) and 0 to 3 Nb. Through its 6 O, each Nb shares a face with 0 to 1 Ge, edges with 1 to 2 Ge, and corners with 0 to 5 Ge and 4 to 6 Nb (Nb–O–Nb 140 to 178°).", "The formation energy is relative to diamond Ge, bcc Nb and O₂ molecules.", "Another structure of this formula, one from the Materials Project in space group Cmc2_1, lies 30 meV per atom above the crystal.", "No moments survive from a start with parallel spins.", "The band gap is indirect, from Γ to the zone-boundary point k = (0, 0, 0.5). At their nearest, the two edges' k-points lie 0.23 Å⁻¹ apart. The least direct gap lies at Γ. Here k is in the reciprocal axes of the conventional cell."]}, "run_times": {"relaxation_and_ground_state": ["The learned potential PET-MAD, first guess at the structure, which DFT may not use (44 atoms): 29 s on 4 vCPUs (AMD EPYC).", "r²SCAN single point, 2 runs (44 atoms): 70 s (18 k-points, spin-polarised) and 72 s (80 k-points) on 4 vCPUs.", "r²SCAN relaxation (44 atoms, 18 k-points, 9 steps): 6 s on one H100 GPU.", "r²SCAN single point with band energies, 2 runs (44 atoms, 18 k-points): 52 s (bands at 10 k-points) and 77 s (bands at 49 k-points) on 4 vCPUs (Intel Xeon 6975P-C).", "Together these used 20 vCPU-minutes and 6 s of an H100."]}}